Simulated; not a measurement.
{"formula": "K2Pd3Te4", "space_group": "Fmmm", "property": "spin–orbit splittings at the band edges", "method": {"name": "r²SCAN with spin–orbit coupling", "program": "dft", "known_error": "In our tests on 11 semiconductors with no atom heavier than tellurium, r²SCAN's split-off energies were typically 5% under the measured ones (in Carrier and Wei, arXiv:cond-mat/0403409), while its gaps are usually too narrow, and its spin splittings have had only one test against measurement (Sakano et al., arXiv:1205.3005)."}, "notes": ["The bands, and so the gap, were made self-consistent with spin–orbit coupling, with no atom moved.", "The crystal has an inversion, which with time reversal keeps every level twofold, so no band's spins are split.", "Coordinates of k are in the reciprocal axes of the conventional cell.", "The remaining notes are on the crystal's structure and ground state.", "Without spin–orbit coupling, a narrow gap in r²SCAN+rVV10 of a compound of Sb, Te, Hg or Tl can be too wide as well as too narrow."], "structure": {"cell": {"a": 6.457, "b": 12.017, "c": 13.525}, "sites": [["K", "8i", 0, 0, 0.3625], ["Pd", "4a", 0, 0, 0], ["Pd", "8e", 0.25, 0.25, 0], ["Te", "16m", 0, 0.161, 0.1314]], "relaxed_in": "r²SCAN+rVV10", "starting_structure": "a calculated one, made by putting other elements into a structure from the Materials Project or the Crystallography Open Database and relaxing it with the learned potential PET-OMat"}, "values": {"r²SCAN_gap_without_the_coupling_eV": 0.25, "r²SCAN_gap_with_the_coupling_eV": 0.25, "valence_top_at": "near k = (0.6, 0, 0)", "conduction_bottom_at": "near k = (0.47, 0, 1)", "valence_spin_splitting_meV": 0, "valence_spin_splitting_coefficient_α_eV_Å": 0, "conduction_spin_splitting_meV": 0, "conduction_spin_splitting_coefficient_α_eV_Å": 0}, "ground_state": {"method": "r²SCAN+rVV10", "program": "dft", "energy_above_hull_meV_per_atom": 7, "magnetic_order": "none"}, "notes_on_the_results": {"notes": ["Without the coupling, neither edge is a threefold level that lies clear of the other bands, so no split-off energy is given."]}, "run_times": {"this_property": ["r²SCAN single point, 2 runs (9 atoms): 7 s (32 k-points) and 19 s (160 k-points) on 4 vCPUs (Intel Xeon).", "r²SCAN single point with band energies (9 atoms, 96 k-points, bands at 118 k-points): 10 s on 16 vCPUs (Intel Xeon).", "r²SCAN single point with band energies, 4 runs (9 atoms, 96 k-points): from 15 s (bands at 11 k-points) to 20 s (bands at 26 k-points) on 4 vCPUs (Intel Xeon), summing to 72 s.", "r²SCAN+SOC single point with band energies (9 atoms, 60 k-points, with a search for the band edges over many further k-points): 9 s on 16 vCPUs (AMD EPYC).", "Together these used 12 vCPU-minutes."]}}